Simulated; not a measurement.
{"formula": "MnNbSe4", "space_group": "C2/m", "property": "magnetic ground state among collinear orders", "method": {"name": "r²SCAN+rVV10", "program": "dft", "known_error": "On metals of V to Ni other than oxides and halides in our tests, it told rightly whether a magnet has a net moment or is an antiferromagnet in 82 of 96, made strong magnets' net moments 14% too large on average, and gave moments to 13 of 22 that have no magnetic order. Its competing phases and elements may have used any of our builds. Put on one zero, their energies agreed within 0.13 meV per atom in nine of ten, but about one magnetic run in fifty ended in another state."}, "notes": ["The moments are spins alone, and a site's is that within a sphere whose radius is about 0.4 of its atom's shortest bond.", "A label such as Se1 counts that element's sites, in the structure's order.", "The polarisation is averaged over about 0.1 eV.", "Moments that are too large can reverse the polarisation's sign, as they do in iron.", "In our tests, without rVV10, r²SCAN made most magnetic metals' net moments too large, a few by over half. A weak moment can be several times too large, and even a large one may not be real.", "Without a U, r²SCAN+rVV10 can turn an insulating sulfide or selenide with moments into a metal, as r²SCAN did GaV₄S₈ in our tests, though most such metals had no gap in HSE06 either."], "caution": "Some of these results are doubtful; see the notes after them.", "values": {"magnetic_order": "ferromagnetic", "kind_of_order_is_decided_in_this_method": true, "net_moment_μB_per_formula_unit": 3.93, "magnetisation_T": 0.34, "site_moments_μB": {"Mn": 3.64, "Nb": 0.37, "Se1": -0.07, "Se2": -0.1}, "spin_polarisation_at_fermi_level_percent": 64, "list_of_orders": [{"order": "parallel spins", "energy_meV_per_magnetic_atom": 0}, {"order": "spins opposed in none of the Mn–Mn pairs at 3.57 Å, half of the Mn–Nb pairs at 6.01 Å, none of the Mn–Mn pairs at 6.22 Å and half at 6.98 Å", "energy_meV_per_magnetic_atom": 7.6}, {"order": "spins opposed in none of the Mn–Mn pairs at 3.57 Å, all of the Mn–Nb pairs at 6.01 Å, none of the Mn–Mn pairs at 6.22 Å and all at 6.98 Å", "energy_meV_per_magnetic_atom": 14.4}, {"order": "spins opposed in all of the Mn–Mn pairs at 3.57 Å, all at 6.22 Å and half at 6.98 Å (no moment on Nb)", "energy_meV_per_magnetic_atom": 26}]}, "structure": {"cell": {"a": 13.557, "b": 3.571, "c": 6.223, "beta": 117.63}, "sites": [["Mn", "2a", 0, 0, 0], ["Nb", "2d", 0, 0.5, 0.5], ["Se", "4i", 0.1276, 0, 0.4528], ["Se", "4i", 0.3751, 0, 0.0389]], "relaxed_in": "r²SCAN+rVV10", "starting_structure": "a calculated one from the Alexandria database"}, "ground_state": {"method": "r²SCAN+rVV10", "program": "dft", "energy_above_hull_meV_per_atom": 56}, "notes_on_the_results": {"notes": ["By their coarse meshes of k-points, the list's energies can be several meV off.", "This is the lowest state found from 17 collinear starts. The list's distances and energies, per Mn or Nb atom, are from rougher runs with fewer k-points, on the structure relaxed from parallel spins. With the two compared states relaxed and with the full k-points, the best other state of short period (spins opposed in none of the Mn–Mn pairs at 3.57 Å, all of Mn–Nb at 6.01 Å, none of Mn–Mn at 6.22 Å and all at 6.98 Å) lies 13.7 meV per Mn or Nb atom higher. An order that turns over less often, as with two layers up and two down, or unevenly, as with one spin in four, lies closer to parallel spins, at +5.7 meV per Mn or Nb atom with the full k-points, but isn't counted as the best other state. The list leaves out further states, from +34 up."]}}